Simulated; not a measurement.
{"formula": "Li2SrPbBr6", "space_group": "R3", "property": "refractive index and optical absorption", "method": {"name": "r²SCAN+rVV10 by independent particles, moved to HSE06's gap, without excitons, local fields, phonons or spin–orbit coupling", "program": "dft", "known_error": "In our tests on 54 crystals with direct gaps over 1.2 eV, it missed the refractive index measured below the gap by 3% on average, while Abbe numbers were about a quarter too high, and absorption near the edge was often only half the measured."}, "notes": ["If p, d or f levels of Pb form a band edge, spin–orbit coupling mixes them, which can brighten a weak or forbidden transition, though not one that parity forbids, and can shrink the spread between polarisations.", "The onsets share the error of HSE06's gap. In our tests on ten halides of Tl or Pb, HSE06 without spin–orbit coupling missed the measured gap by 0.3 eV on average, either way.", "In our tests on five halides of Tl or Pb, HSE06's gap with the coupling was 0.4 to 1.0 eV narrower than the measured one.", "Coordinates of k are in the reciprocal axes of the conventional cell.", "The remaining notes are on the crystal's structure and ground state.", "Without spin–orbit coupling, the gap in r²SCAN+rVV10 of a halide of Tl or Pb is typically about 10% too narrow.", "With spin–orbit coupling a gap in r²SCAN+rVV10 is usually too narrow, so it needn't be nearer the real one than the gap without."], "caution": "Some of these results are doubtful; see the notes after them.", "structure": {"cell": {"a": 7.269, "c": 18.911}, "sites": [["Li", "3a", 0, 0, 0], ["Li", "3a", 0, 0, 0.4958], ["Sr", "3a", 0, 0, 0.2034], ["Pb", "3a", 0, 0, 0.7004], ["Br", "9b", 0.0057, 0.3952, 0.2575], ["Br", "9b", 0.0046, 0.6103, 0.7566]], "relaxed_in": "r²SCAN+rVV10", "starting_structure": "a calculated one from the Alexandria database"}, "values": {"refractive_index_at_long_wavelengths": 1.94, "electronic_permittivity": 3.78, "refractive_index_at_589_nm": 2.0, "refractive_index_at_589_nm_by_polarisation": {"across c": 2.02, "along c": 1.97}, "birefringence_at_long_wavelengths": 0.038, "birefringence_at_589_nm": 0.043, "abbe_number": 22, "onset_of_direct_absorption_at_1_per_μm_eV": 4.53, "onset_above_band_gap_eV": 0.16, "onset_of_direct_absorption_at_10_per_μm_eV": 4.87, "direct_absorption_at_589_nm_per_μm": 0, "efficiency_of_an_ideal_solar_cell_0.5_μm_thick_by_direct_absorption_percent": 0.0}, "ground_state": {"method": "r²SCAN+rVV10", "program": "dft", "energy_above_hull_meV_per_atom": 39, "magnetic_order": "none"}, "notes_on_the_results": {"notes": ["Every transition is moved up by 0.54 eV, which makes the least direct gap 4.52 eV, as in HSE06. The band gap in HSE06 is 4.37 eV, and without phonons nothing is absorbed between the two.", "The transition across r²SCAN+rVV10's least direct gap, at the zone-boundary point k = (0, 0, 1.5), is weak: its Kane energy 2|p|²/m is 0.86 eV, as a mean over polarisations (0.00 across c and 2.6 along c). The first transition at that point whose mean Kane energy is 1 eV or more lies 0.47 eV higher.", "Some polarisation reaches 1 per μm at 4.52 eV, and at 4.75 eV all of them do, a spread of 0.22 eV. By axis, it is first reached at 4.75 eV across c and 4.52 eV along c.", "Up to 12 eV, the mean ε₂, smoothed by 0.1 eV, has peaks of 6.6 at 5.4 eV, 5.9 at 6.1 eV and 5.4 at 9.1 eV.", "Spin–orbit coupling, which is left out, narrows the least direct gap by 0.57 eV, and may move the onsets by as much."]}, "run_times": {"this_property": ["HSE06 single point with band energies (10 atoms, 25 k-points, bands at 4 k-points): 39 s on 16 vCPUs (Intel Xeon).", "r²SCAN+rVV10 single point with independent-particle optics (10 atoms, 4×4×4 k-mesh, 93 bands, k·p interpolation between the k-points): 67 s on 4 vCPUs (Intel Xeon).", "r²SCAN+rVV10 single point with independent-particle optics (10 atoms, 4×4×4 k-mesh, 1 k-point for the optics, 31 empty bands): 55 s on 4 vCPUs (Intel Xeon).", "Together these used 19 vCPU-minutes."]}}